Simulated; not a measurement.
{"formula": "SrCu3In3", "space_group": "Pmmn", "property": "Bader charges", "method": {"name": "r²SCAN, with Bader's analysis of the density", "program": "our DFT code", "known_error": "In our tests on over 100 crystals, our DFT code's and VASP's mean charges of an element differed by 0.01 e in the median, and by about 0.3 e at most, in perchlorates, where our DFT code's match a calculation with all the electrons."}, "notes": ["Sites are numbered by element in the order of the structure's list, and are given only where an element's atoms differ by 0.05 e or more.", "A Bader charge is not an oxidation state: in a salt it's usually smaller, and in an alloy it also counts how the atoms share the space.", "Our own script averages the atoms' charges, and gives any maximum of the density on a bond between two like atoms of a non-metal or metalloid to those atoms.", "Electrons between the atoms, as in an electride, count as an atom's unless the density has a maximum there."], "structure": {"origin_choice": 2, "cell": {"a": 4.355, "b": 7.563, "c": 8.647}, "sites": [["Sr", "2a", 0.25, 0.25, 0.2322], ["Cu", "2b", 0.25, 0.75, 0.4554], ["Cu", "4e", 0.25, 0.0275, 0.9285], ["In", "2b", 0.25, 0.75, 0.1278], ["In", "4e", 0.25, 0.0544, 0.622]], "relaxed_in": "r²SCAN", "starting_structure": "a calculated one from the Open Quantum Materials Database"}, "values": {"mean_charges_e": {"Sr": 1.37, "Cu": -0.46, "In": 0.01}, "charges_of_unlike_sites_e": {"Cu1": -0.52, "Cu2": -0.44, "In1": 0.19, "In2": -0.08}, "mean_basin_volumes_Å3": {"Sr": 19.2, "Cu": 17.9, "In": 23.1}}, "ground_state": {"method": "r²SCAN", "program": "our DFT code", "energy_above_hull_meV_per_atom": 71, "magnetic_order": "none"}, "run_times": {"this_property": ["Our DFT code, r²SCAN single point with Bader charges (14 atoms, 320 k-points): 21 s on 16 vCPUs (Intel Xeon)."]}}